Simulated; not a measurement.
{"formula": "C12H7F4I2NO", "space_group": "P-1", "property": "refractive index and optical absorption", "method": {"name": "r²SCAN+rVV10 by independent particles, moved to HSE06's gap, without excitons, local fields, phonons or spin–orbit coupling", "program": "dft", "known_error": "In our tests on three crystals of molecules or rare-gas atoms the refractive index was 6 to 9% too high, partly because their relaxed cells are denser than the measured ones."}, "notes": ["The onsets rest on HSE06's gap, which is too narrow in such crystals, and leave out excitons, which lower a real edge and so take back much of that error, or reverse it. In our two tests, that gap lay 0.3 and 0.4 eV above the measured edge of absorption.", "Coordinates of k are in the reciprocal axes of the conventional cell.", "The remaining notes are on the crystal's structure and ground state.", "In a crystal of molecules, the gap in r²SCAN+rVV10 was typically 35 to 45% narrower than by G₀W₀ in our tests."], "caution": "Some of these results are doubtful; see the notes after them.", "values": {"refractive_index_at_long_wavelengths": 1.83, "electronic_permittivity": 3.36, "refractive_index_at_589_nm": 1.89, "refractive_index_at_589_nm_by_polarisation": {"at 46° from b": 1.69, "at 18° from a": 1.87, "at 45° from b": 2.09}, "birefringence_at_long_wavelengths": 0.342, "birefringence_at_589_nm": 0.394, "abbe_number": 18, "onset_of_direct_absorption_at_1_per_μm_eV": 4.07, "onset_above_band_gap_eV": 0.03, "onset_of_direct_absorption_at_10_per_μm_eV": 4.12, "direct_absorption_at_589_nm_per_μm": 0, "efficiency_of_an_ideal_solar_cell_0.5_μm_thick_by_direct_absorption_percent": 0.0}, "structure": {"cell": {"a": 7.95, "b": 8.391, "c": 11.321, "alpha": 87, "beta": 78.78, "gamma": 66.72}, "sites": [["C", "2i", 0.0112, 0.3034, 0.086], ["C", "2i", 0.0194, 0.7823, 0.0042], ["C", "2i", 0.1222, 0.1294, 0.9012], ["C", "2i", 0.1234, 0.2615, 0.5265], ["C", "2i", 0.1901, 0.2998, 0.0807], ["C", "2i", 0.1654, 0.0336, 0.3735], ["C", "2i", 0.2021, 0.0781, 0.48], ["C", "2i", 0.238, 0.8636, 0.3325], ["C", "2i", 0.2987, 0.1249, 0.8962], ["C", "2i", 0.3167, 0.9422, 0.5412], ["C", "2i", 0.3309, 0.2099, 0.9855], ["C", "2i", 0.3859, 0.7731, 0.4989], ["H", "2i", -0.0112, 0.336, 0.501], ["H", "2i", 0.1064, 0.2679, 0.6243], ["H", "2i", 0.0771, 0.1323, 0.3215], ["H", "2i", 0.216, 0.3269, 0.4886], ["H", "2i", 0.2157, 0.8212, 0.2506], ["H", "2i", 0.3512, 0.9664, 0.6246], ["H", "2i", 0.4712, 0.661, 0.5432], ["O", "2i", 0.4092, 0.5728, 0.3587], ["N", "2i", 0.3451, 0.7351, 0.3959], ["I", "2i", 0.2244, 0.5697, 0.7804], ["I", "2i", 0.2636, 0.4278, 0.2037], ["F", "2i", 0.0885, 0.0487, 0.8155], ["F", "2i", 0.1867, 0.7842, 0.0033], ["F", "2i", 0.4359, 0.0425, 0.8049], ["F", "2i", 0.5032, 0.2047, 0.9744]], "relaxed_in": "r²SCAN+rVV10", "starting_structure": "a measured one from the Crystallography Open Database"}, "ground_state": {"method": "r²SCAN+rVV10", "program": "dft", "energy_above_hull_meV_per_atom": 422, "magnetic_order": "none"}, "notes_on_the_results": {"notes": ["Every transition is moved up by 0.84 eV, which makes the least direct gap 4.07 eV, as in HSE06. The band gap in HSE06 is 4.03 eV, and without phonons nothing is absorbed between the two.", "The transition across r²SCAN+rVV10's least direct gap, at the zone-boundary point k = (0.5, 0.5, 0), is allowed: its Kane energy 2|p|²/m is 1.10 eV, as a mean over polarisations. That is summed over the 2 transitions within about 0.03 eV of the lowest.", "Some polarisation reaches 1 per μm at 4.07 eV, and at 4.21 eV all of them do, a spread of 0.14 eV. The first polarisation lies at 38° from b and the last at 21° from a, 85° apart.", "Up to 11 eV, the mean ε₂, smoothed by 0.1 eV, has peaks of 2.7 at 4.4 eV, 5.1 at 5.4 eV, 2.4 at 6.2 eV and 3.2 at 9.3 eV.", "Local fields, which are strong in a molecule or a molecular ion, would lower the index most along its bonds, and can halve the birefringence, though they hardly changed a carbonate's. If p, d or f levels of I form a band edge, spin–orbit coupling mixes them, which can shrink the spread between polarisations.", "Spin–orbit coupling, which is left out, narrows the least direct gap by 0.05 eV, and may move the onsets by as much."]}, "run_times": {"this_property": ["HSE06 single point with band energies (54 atoms, 12 k-points, bands at 7 k-points): 42 s on 32 vCPUs (Intel Xeon).", "r²SCAN+rVV10 single point with independent-particle optics (54 atoms, 32 k-points, 16-point k-mesh for the optics, 278 bands, k·p interpolation between the k-points): 2.1 min on 16 vCPUs (Intel Xeon).", "r²SCAN+rVV10 single point with independent-particle optics (54 atoms, 32 k-points, 1 k-point for the optics, 81 empty bands): 26 s on 16 vCPUs (AMD EPYC).", "Together these used 63 vCPU-minutes."]}}